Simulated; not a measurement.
{"formula": "Bi3S4", "space_group": "C2/m", "property": "surface energy and work function", "of": {"face": "(2 0 -1)", "termination": "BiS, with S at 0.44 Å beneath it as cut"}, "method": {"name": "r²SCAN+rVV10 on a slab", "program": "dft", "known_error": "In our r²SCAN tests, work functions were 0.2 eV too low on average and up to 0.7 (37 faces of 16 crystals), and five elements' mean surface energies within 21% of measurement; compounds' are untested."}, "notes": ["The surface stress is rough: in our test on one face of a metal, it went from 0.8 to 1.9 N/m with the mesh and the thickness.", "The cut breaks 6.3 Bi–S (2.83 Å) bonds per nm², for the two new faces together.", "The slab is bare and stoichiometric. A learned potential (PET-OMat) chose its cut and starting positions, from which r²SCAN+rVV10 relaxed it. A reconstruction may have been missed, and no other thickness was tried.", "The values leave out spin–orbit coupling."], "caution": "Some of these results are doubtful; see the notes after them.", "structure": {"cell": {"a": 14.834, "b": 3.961, "c": 7.173, "beta": 113.12}, "sites": [["Bi", "2a", 0, 0, 0], ["Bi", "4i", 0.2736, 0, 0.2846], ["S", "4i", 0.1274, 0, 0.4507], ["S", "4i", 0.3691, 0, 0.0125]], "relaxed_in": "r²SCAN+rVV10", "starting_structure": "a calculated one from the Alexandria database", "slab": {"atoms": 21, "thickness_A": 18.3, "surface_cell": {"a": 3.96, "b": 8.28, "gamma": 76.2}}}, "values": {"surface_energy_J_per_m2": 0.31, "work_function_eV": 3.87, "tensile_surface_stress_averaged_over_directions_N_per_m": 0.1, "outer_atoms_move_out_from_slab_middle_A": {"Bi": -0.11, "S": 0.07}}, "ground_state": {"method": "r²SCAN+rVV10", "program": "dft", "energy_above_hull_meV_per_atom": 141, "magnetic_order": "none"}, "notes_on_the_results": {"notes": ["The atoms of so soft a crystal can stay where the learned potential left them, with forces under the limit, so the outer atoms' moves are unsure.", "The remaining notes are on the crystal's structure and ground state.", "Another structure of this formula, one built by analogy with a form of Bi₃Se₄, in space group R-3m, lies 28 meV per atom below the crystal.", "Spin–orbit coupling takes the ground state's density of states at the Fermi level from 0.29 to 0.42 per eV per atom."]}, "run_times": {"this_property": ["The learned potential PET-OMat, first guess at the structure, which DFT may not use (7 atoms): 10 s on 4 vCPUs (Intel Xeon).", "The learned potential PET-OMat, screening and relaxations of candidate slabs, 3 runs (at most 112 atoms): from 33 s (1 face) to 2.9 min (15 faces) on 16 vCPUs, summing to 4.7 min.", "r²SCAN+rVV10 relaxation in a fixed cell, 6 runs (cell with vacuum): from 25 s (21 atoms, 50 k-points, 7 steps) to 4.2 min (56 atoms, 20 k-points, 8 steps) on 16 vCPUs, summing to 8.6 min.", "r²SCAN+rVV10 single point, 11 runs: from 15 s (7 atoms, 1,078 k-points) to 2.9 min (56 atoms, 42 k-points, cell with vacuum) on 16 vCPUs, summing to 11 min.", "r²SCAN+rVV10 single point with band energies (28 atoms, 56 k-points, bands at 20 k-points, cell with vacuum): 2.1 min on 16 vCPUs (Intel Xeon).", "Together these used 7.0 vCPU-hours.", "These runs were for 6 cuts of its faces together."]}}